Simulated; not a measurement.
{"formula": "CuB2C8N8", "space_group": "C2/m", "property": "effective masses", "method": {"name": "r²SCAN+rVV10 without spin–orbit coupling or phonons, as the bare bands' conductivity masses, averaged over each edge's carriers at 300 K", "program": "The DFT code and BoltzTraP2 26.3.1"}, "notes": ["The layers lie in the ab plane.", "A carrier's mass is the harmonic mean over directions.", "The distance to the next band is the least at one k-point, among the states within 0.1 eV of the edge.", "A density-of-states mass is that of one band with both spins which would hold as many carriers.", "The moments are held in their order, which a real crystal may have lost at 300 K. Another order, even of nearly the same energy, can halve or double a heavy mass.", "Values are capped at 50 mₑ. A heavier mass is only rough, and the interpolation's noise can make it far too light.", "Coordinates of k are in the reciprocal axes of the conventional cell.", "The remaining notes are on the crystal's structure and ground state.", "Without a U, the gap in r²SCAN+rVV10 of a compound with moments on an open d shell can be several times too narrow.", "r²SCAN+rVV10 can choose the wrong magnetic order, or give one to a crystal that really has none."], "caution": "Some of these results are doubtful; see the notes after them.", "values": {"electron_mass_mₑ": 17, "electron_masses_by_direction_mₑ": {"along b": 5.8, "at 10° from [101]": "over 50", "at 31° from c": "over 50"}, "electron_mass_within_layers_mₑ": 12, "electron_density_of_states_mass_mₑ": 14, "effective_density_of_conduction_states_at_300_K_per_cm3": 1.2e+21, "conduction_bottom_at": "zone-boundary point k = (0.5, 0.5, −0.5)", "distance_to_the_next_conduction_band_of_its_spin_eV": 2.63, "distance_to_the_conduction_bottom_of_the_other_spin_eV": 2.67, "hole_mass_mₑ": "over 50", "hole_masses_by_direction_mₑ": {"along a": 27, "along b": "over 50", "normal to the ab plane": "over 50"}, "hole_mass_within_layers_mₑ": 38, "hole_density_of_states_mass_mₑ": 16, "effective_density_of_valence_states_at_300_K_per_cm3": 1.7e+21, "valence_top_at": "zone-boundary point k = (0, 0, 0.5)", "distance_to_the_next_valence_band_of_its_spin_eV": 1.23, "distance_to_the_valence_top_of_the_other_spin_eV": 0.69}, "structure": {"cell": {"a": 13.084, "b": 7.255, "c": 5.898, "beta": 93.91}, "sites": [["Cu", "2a", 0, 0, 0], ["B", "4i", 0.3321, 0, 0.6398], ["C", "4i", 0.2168, 0, 0.7047], ["C", "4i", 0.3364, 0, 0.3727], ["C", "8j", 0.1119, 0.3225, 0.2558], ["N", "4i", 0.1324, 0, 0.7486], ["N", "4i", 0.3382, 0, 0.1776], ["N", "8j", 0.0717, 0.1939, 0.1799]], "relaxed_in": "r²SCAN+rVV10", "starting_structure": "a calculated one from the Materials Project"}, "ground_state": {"method": "r²SCAN+rVV10", "program": "dft", "energy_above_hull_meV_per_atom": 633, "magnetic_order": "ferromagnetic", "kind_of_order_is_decided_in_this_method": false}, "notes_on_the_results": {"notes": ["Electrons, whose edge lies at the zone-boundary point k = (0.5, 0.5, −0.5): 5.79 mₑ along b, 4600 at 10° from [101] and 11000 at 31° from c, with a harmonic mean of 17.3. Within the layers the mass runs from 5.79 mₑ along b to 5600 along a, with a harmonic mean of 11.6, or 10.4 with the heavier counted as 50. Their density-of-states mass, that of one band with both spins which would hold as many carriers as all their valleys do, is 13.5 mₑ. At the edge's own wavevector, the next band of its spin lies 2.94 eV higher. Among the states within 0.1 eV of the edge, that vertical distance falls to about 2.63 eV. The other spin's edge lies about 2.67 eV higher.", "Holes, whose edge lies at the zone-boundary point k = (0, 0, 0.5): 27.2 mₑ along a, 64 along b and 4000 normal to the ab plane, with a harmonic mean of 57. Within the layers the mass runs from 27.2 mₑ along a to 64 along b, with a harmonic mean of 38.2, or 35.2 with the heavier counted as 50. Their density-of-states mass, that of one band with both spins which would hold as many carriers as all their valleys do, is 16.3 mₑ. At the edge's own wavevector, the next band of its spin lies 1.24 eV lower. Among the states within 0.1 eV of the edge, that vertical distance falls to about 1.23 eV. The other spin's edge lies about 0.69 eV lower.", "HSE06 puts the conduction bottom at zone-boundary point k = (0.5, 0.5, 0), so the electrons' masses may differ from these.", "The gap of these bands, 1.63 eV, is well under HSE06's, 4.79, but HSE06 can overstate the gaps of such compounds, so either may be the nearer.", "The remaining notes are on the crystal's structure and ground state.", "The magnetic order is undecided, since the lowest states are too close to rank with confidence."], "on_the_method": {"known_error": "We have no test on magnets or on bands as narrow as its electrons' and holes', whose masses depend strongly on the functional, and whose real carriers often hop as small polarons."}}, "run_times": {"this_property": ["r²SCAN+rVV10 single point with band energies, 5 runs (19 atoms, 240 k-points, spin-polarised): from 19 s (bands at 1 k-point) to 35 s (bands at 320 k-points) on 16 vCPUs (AMD EPYC), summing to 2.1 min.", "BoltzTraP2, band interpolation and Boltzmann transport (19 atoms, 2 bands, 308 irreducible k-points): 3 s on 4 vCPUs (AMD EPYC).", "Together these used 35 vCPU-minutes."]}}